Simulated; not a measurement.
{"formula": "MnPd4Au4", "space_group": "I4/mmm", "property": "Bader charges", "method": {"name": "r²SCAN, with Bader's analysis of the density", "program": "our DFT code", "known_error": "In our tests on over 100 crystals, our DFT code's and VASP's mean charges of an element differed by 0.01 e in the median, and by about 0.3 e at most, in perchlorates, where our DFT code's match a calculation with all the electrons."}, "notes": ["A Bader charge is not an oxidation state: in a salt it's usually smaller, and in an alloy it also counts how the atoms share the space.", "Our own script averages the atoms' charges, and gives any maximum of the density on a bond between two like atoms of a non-metal or metalloid to those atoms.", "Electrons between the atoms, as in an electride, count as an atom's unless the density has a maximum there.", "The values leave out spin–orbit coupling.", "The remaining notes are on the crystal's structure and ground state.", "r²SCAN can give a metal moments that are too large, or that the real one lacks, and can choose the wrong order."], "structure": {"cell": {"a": 8.438, "c": 4.049}, "sites": [["Mn", "2a", 0, 0, 0], ["Pd", "8i", 0.3322, 0, 0], ["Au", "8h", 0.3339, 0.3339, 0]], "relaxed_in": "r²SCAN", "starting_structure": "a calculated one from the Alexandria database"}, "values": {"mean_charges_e": {"Mn": 1.09, "Pd": -0.04, "Au": -0.23}, "mean_basin_volumes_Å3": {"Mn": 10.7, "Pd": 15.6, "Au": 17.7}}, "ground_state": {"method": "r²SCAN", "program": "our DFT code", "energy_above_hull_meV_per_atom": 14, "magnetic_order": "ferromagnetic"}, "notes_on_the_results": {"notes": ["The remaining notes are on the crystal's structure and ground state.", "Another structure of this formula, one from Alexandria in space group I4/mmm too but with its atoms arranged differently, lies 10 meV per atom below the crystal."]}, "run_times": {"this_property": ["Our DFT code, r²SCAN single point with Bader charges (9 atoms, 768 k-points, spin-polarised): 30 s on 16 vCPUs (AMD EPYC)."]}}